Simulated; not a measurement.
{"series": "Ions by the loss of PMe3 from M(CO)(PMe3), in the gas", "what_changes": "the central atom, M", "about": "These values are gathered from the members' own records, and the series may have further members that aren't given here. A pair of members is compared in the methods that have both. The methods disagree on it if two put it in opposite orders, each by more than any stated margin, and it's otherwise too close to tell if one is within that margin. Signs are counted likewise. A percentage is null where the mean size is within the margin. Agreement between methods doesn't show that they're right.", "quantities": [{"quantity": "the threshold at 0 K of dissociative ionisation, in eV", "methods_and_checks": ["A threshold is the least energy that an electron has to bring for the parts at rest, with no barrier or resonance calculated, and a negative one means that the step gives out energy. Single points in PySCF, in a triple-zeta basis with diffuse functions (quadruple zeta for CCSD(T)), on ωB97X-D3(BJ) structures, with a shared spin–orbit shift and, unless the value is vertical, zero-point energy. A member may never have been made. Each ion has the lowest form that any start reached. Other isomers weren't searched for, and may lie lower. The check that follows covers only the members that are marked as within it. On 16 measured thresholds of dissociative ionisation (of halomethanes, three hydrides and three carbonyls), ωB97M-V is off by a mean of 0.25 eV (2.1%), which passes the limit of 3% that was set beforehand, as do its trends."], "members": [{"member": "e⁻ + Mo(CO)(PMe3) → Mo(CO)⁺ + PMe3 + 2 e⁻", "note": "ωB97M-V is 0.38 eV from CCSD(T) for this value, so the main value is unsure. CCSD(T) is unsure, since its triples move it by 0.80 eV for this value. Its own record has more doubts.", "ωB97M-V": 7.64, "PBE0-D3(BJ)": 8.14, "r²SCAN-D4": 8.32, "B2GP-PLYP-D3(BJ)": 8.27, "CCSD(T)": 8.02}, {"member": "e⁻ + Ru(CO)(PMe3) → Ru(CO)⁺ + PMe3 + 2 e⁻", "note": "ωB97M-V is 0.63 eV from CCSD(T) for this value, so the main value is unsure. CCSD(T) is unsure, since its triples move it by 0.92 eV for this value. Its own record has more doubts.", "ωB97M-V": 8.96, "PBE0-D3(BJ)": 9.38, "r²SCAN-D4": 9.73, "B2GP-PLYP-D3(BJ)": 9.95, "CCSD(T)": 9.6}, {"member": "e⁻ + Rh(CO)(PMe3) → Rh(CO)⁺ + PMe3 + 2 e⁻", "note": "ωB97M-V is 0.38 eV from CCSD(T) for this value, so the main value is unsure.", "ωB97M-V": 9.39, "PBE0-D3(BJ)": 9.66, "r²SCAN-D4": 9.86, "B2GP-PLYP-D3(BJ)": 9.96, "CCSD(T)": 9.77}, {"member": "e⁻ + Ir(CO)(PMe3) → Ir(CO)⁺ + PMe3 + 2 e⁻", "ωB97M-V": 10.71, "PBE0-D3(BJ)": 10.99, "r²SCAN-D4": 11.14, "B2GP-PLYP-D3(BJ)": 11.26, "CCSD(T)": 11.02}, {"member": "e⁻ + Ni(CO)(PMe3) → Ni(CO)⁺ + PMe3 + 2 e⁻", "note": "ωB97M-V is 0.93 eV from CCSD(T) for this value, so the main value is unsure. CCSD(T) is unsure, since its triples move it by 1.33 eV for this value. Its own record has more doubts.", "ωB97M-V": 8.92, "PBE0-D3(BJ)": 9.29, "r²SCAN-D4": 10.18, "B2GP-PLYP-D3(BJ)": 10.86, "CCSD(T)": 9.85}], "agreement": {"margin": 0.05, "all methods": {"on_each_member's_sign": {"agree": 5, "disagree": 0}, "on_each_pair's_order": {"agree": 7, "disagree": 2, "too_close_to_tell": 1}}, "PBE0-D3(BJ) against ωB97M-V": {"on_each_member's_sign": {"agree": 5, "disagree": 0}, "on_each_pair's_order": {"agree": 9, "disagree": 0, "too_close_to_tell": 1}, "mean_difference": 0.368, "mean_absolute_difference_as_percent_of_the_mean_size": 4.0, "mean_absolute_difference_in_changes_between_members_as_percent_of_their_mean_size": 9.1}, "r²SCAN-D4 against ωB97M-V": {"on_each_member's_sign": {"agree": 5, "disagree": 0}, "on_each_pair's_order": {"agree": 8, "disagree": 1, "too_close_to_tell": 1}, "mean_difference": 0.722, "mean_absolute_difference_as_percent_of_the_mean_size": 7.9, "mean_absolute_difference_in_changes_between_members_as_percent_of_their_mean_size": 29.7}, "B2GP-PLYP-D3(BJ) against ωB97M-V": {"on_each_member's_sign": {"agree": 5, "disagree": 0}, "on_each_pair's_order": {"agree": 7, "disagree": 1, "too_close_to_tell": 2}, "mean_difference": 0.936, "mean_absolute_difference_as_percent_of_the_mean_size": 10.3, "mean_absolute_difference_in_changes_between_members_as_percent_of_their_mean_size": 48.4}, "CCSD(T) against ωB97M-V": {"on_each_member's_sign": {"agree": 5, "disagree": 0}, "on_each_pair's_order": {"agree": 8, "disagree": 1, "too_close_to_tell": 1}, "mean_difference": 0.528, "mean_absolute_difference_as_percent_of_the_mean_size": 5.8, "mean_absolute_difference_in_changes_between_members_as_percent_of_their_mean_size": 22.7}}}, {"quantity": "the threshold at 0 K of dissociative attachment, with the electron on what remains, in eV", "methods_and_checks": ["A threshold is the least energy that an electron has to bring for the parts at rest, with no barrier or resonance calculated, and a negative one means that the step gives out energy. Single points in PySCF, in a triple-zeta basis with diffuse functions (quadruple zeta for CCSD(T)), on ωB97X-D3(BJ) structures, with a shared spin–orbit shift and, unless the value is vertical, zero-point energy. A member may never have been made. Each ion has the lowest form that any start reached. Other isomers weren't searched for, and may lie lower. Thresholds of attachment aren't checked against measurements."], "members": [{"member": "e⁻ + Mo(CO)(PMe3) → Mo(CO)⁻ + PMe3", "note": "The methods disagree on the spin of Mo(CO)⁻: the doublet is lower in B2GP-PLYP-D3(BJ), by up to 0.11 eV. The relaxed Mo(CO)⁻ is taken as the quartet in every method. In the reference determinant of B2GP-PLYP-D3(BJ), Mo(CO)(PMe3) is a mixture of spins (⟨S²⟩ is 2.21, against 2.00 for a pure triplet), which makes B2GP-PLYP-D3(BJ) less sure. Its own record has more doubts.", "ωB97M-V": 0.64, "PBE0-D3(BJ)": 0.93, "r²SCAN-D4": 0.92, "B2GP-PLYP-D3(BJ)": 1.27, "CCSD(T)": 0.71}, {"member": "e⁻ + Ru(CO)(PMe3) → Ru(CO)⁻ + PMe3", "note": "The triplet of Ru(CO)(PMe3) lies too close to its singlet to be sure of its spin. In the reference determinant of CCSD(T), Ru(CO)⁻ is a mixture of spins (⟨S²⟩ is 1.14, against 0.75 for a pure doublet), which makes CCSD(T) and B2GP-PLYP-D3(BJ) less sure.", "ωB97M-V": 0.65, "PBE0-D3(BJ)": 0.76, "r²SCAN-D4": 0.74, "B2GP-PLYP-D3(BJ)": 1.19, "CCSD(T)": 0.73}, {"member": "e⁻ + Rh(CO)(PMe3) → Rh(CO)⁻ + PMe3", "note": "ωB97M-V is 0.41 eV from CCSD(T) for this value, so the main value is unsure.", "ωB97M-V": 0.85, "PBE0-D3(BJ)": 0.69, "r²SCAN-D4": 0.51, "B2GP-PLYP-D3(BJ)": 0.4, "CCSD(T)": 0.44}, {"member": "e⁻ + Ir(CO)(PMe3) → Ir(CO)⁻ + PMe3", "note": "ωB97M-V is 0.51 eV from CCSD(T) for this value, so the main value is unsure. The spin–orbit shift, which is only rough for a transition metal's ions, is 0.36 eV for this value.", "ωB97M-V": 1.41, "PBE0-D3(BJ)": 1.24, "r²SCAN-D4": 1.14, "B2GP-PLYP-D3(BJ)": 1.03, "CCSD(T)": 0.9}, {"member": "e⁻ + Ni(CO)(PMe3) → Ni(CO)⁻ + PMe3", "ωB97M-V": 1.43, "PBE0-D3(BJ)": 1.35, "r²SCAN-D4": 1.28, "B2GP-PLYP-D3(BJ)": 1.5, "CCSD(T)": 1.35}], "agreement": {"margin": 0.05, "all methods": {"on_each_member's_sign": {"agree": 5, "disagree": 0}, "on_each_pair's_order": {"agree": 4, "disagree": 4, "too_close_to_tell": 2}}, "PBE0-D3(BJ) against ωB97M-V": {"on_each_member's_sign": {"agree": 5, "disagree": 0}, "on_each_pair's_order": {"agree": 6, "disagree": 2, "too_close_to_tell": 2}, "mean_difference": -0.002, "mean_absolute_difference_as_percent_of_the_mean_size": 16.3, "mean_absolute_difference_in_changes_between_members_as_percent_of_their_mean_size": 50.9}, "r²SCAN-D4 against ωB97M-V": {"on_each_member's_sign": {"agree": 5, "disagree": 0}, "on_each_pair's_order": {"agree": 6, "disagree": 2, "too_close_to_tell": 2}, "mean_difference": -0.078, "mean_absolute_difference_as_percent_of_the_mean_size": 22.7, "mean_absolute_difference_in_changes_between_members_as_percent_of_their_mean_size": 68.4}, "B2GP-PLYP-D3(BJ) against ωB97M-V": {"on_each_member's_sign": {"agree": 5, "disagree": 0}, "on_each_pair's_order": {"agree": 4, "disagree": 4, "too_close_to_tell": 2}, "mean_difference": 0.082, "mean_absolute_difference_as_percent_of_the_mean_size": 41.6, "mean_absolute_difference_in_changes_between_members_as_percent_of_their_mean_size": 131.6}, "CCSD(T) against ωB97M-V": {"on_each_member's_sign": {"agree": 5, "disagree": 0}, "on_each_pair's_order": {"agree": 6, "disagree": 2, "too_close_to_tell": 2}, "mean_difference": -0.17, "mean_absolute_difference_as_percent_of_the_mean_size": 23.1, "mean_absolute_difference_in_changes_between_members_as_percent_of_their_mean_size": 70.9}}}]}